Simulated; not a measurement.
{"formula": "RbLiUBr5", "space_group": "C2/c", "property": "refractive index and optical absorption", "method": {"name": "r²SCAN+U by independent particles, moved to HSE06's gap, without excitons, local fields, phonons or spin–orbit coupling", "program": "dft", "known_error": "We have no test on magnets, and in our tests on 54 other crystals with direct gaps over 1.2 eV, it missed the refractive index measured below the gap by 3% on average."}, "notes": ["In a magnet one shift for all transitions is crude, and those within an ion's own shell, which colour many such crystals, are missing. With uranium, spin–orbit coupling could lower the edge by anything from almost nothing to about 1.2 eV, and no value from this spectrum is corrected for that. If p, d or f levels of uranium form a band edge, spin–orbit coupling mixes them, which can brighten a weak or forbidden transition, though not one that parity forbids. r²SCAN+U misplaces the f levels of uranium, so the transitions from or to them are unreliable.", "Spin–orbit coupling, which is left out, splits a partly filled f shell, and may change the gap and this spectrum markedly.", "The onsets share the error of HSE06's gap. We have no test on such magnets, and in our tests on four magnetic dioxides of actinides HSE06 missed the measured gap by 0.3 eV on average.", "The remaining notes are on the crystal's structure and ground state.", "The ground state's moments on uranium are the spins alone, without the orbital moments that spin–orbit coupling brings. The real moments on uranium, and their order, may be quite different, or they may vanish.", "In our tests on UO₂, CeO₂ and CeF₃, the gap in r²SCAN+U was about 1 to 3 eV too narrow (against the measured gaps in Chen and Kaltsoyannis, J. Phys. Chem. C 126, 11426, 2022; Lukens et al., Chemical Science, 2023; and Itoh et al., Journal of Luminescence, 2009).", "With spin–orbit coupling a gap in r²SCAN+U is usually too narrow, so it needn't be nearer the real one than the gap without.", "r²SCAN+U can choose the wrong magnetic order, or give one to a crystal that really has none."], "caution": "The crystal's structure or ground state is in some doubt; see the notes after the results.", "values": {"refractive_index_at_long_wavelengths": 1.73, "electronic_permittivity": 2.99, "refractive_index_at_589_nm": 1.78, "birefringence_at_long_wavelengths": 0.01, "birefringence_at_589_nm": 0.003, "abbe_number": 16, "onset_of_direct_absorption_at_1_per_μm_eV": 3.04, "onset_above_band_gap_eV": 0.03, "onset_of_direct_absorption_at_10_per_μm_eV": 3.19, "direct_absorption_at_589_nm_per_μm": 0, "efficiency_of_an_ideal_solar_cell_0.5_μm_thick_by_direct_absorption_percent": 4.0}, "structure": {"cell": {"a": 9.456, "b": 12.898, "c": 10.715, "beta": 112.47}, "sites": [["Rb", "4e", 0, 0.3568, 0.25], ["Li", "4e", 0, 0.69, 0.25], ["U", "4a", 0, 0, 0], ["Br", "4e", 0, 0.0914, 0.25], ["Br", "8f", 0.1178, 0.2016, 0.6181], ["Br", "8f", 0.1863, 0.4289, 0.9339]], "relaxed_in": "r²SCAN+U (U = 1 eV on uranium)", "starting_structure": "a calculated one from the Alexandria database"}, "ground_state": {"method": "r²SCAN+U", "program": "dft", "energy_above_hull_meV_per_atom": 41, "magnetic_order": "ferromagnetic", "kind_of_order_is_decided_in_this_method": false}, "notes_on_the_results": {"notes": ["Every transition is moved up by 0.62 eV, which makes the least direct gap 3.04 eV, as in HSE06. The band gap in HSE06 is 3.01 eV, and without phonons nothing is absorbed between the two.", "The transition across r²SCAN+U's least direct gap, at Γ, is weak: its Kane energy 2|p|²/m is 0.36 eV, as a mean over polarisations. That is summed over the 3 transitions within about 0.03 eV of the lowest. The first transition at that point whose mean Kane energy is 1 eV or more lies 2.75 eV higher.", "The polarisations' onsets lie close together: their spread, from where one reaches 1 per μm to where all do, is 0.07 eV.", "Up to 10 eV, the mean ε₂, smoothed by 0.1 eV, has peaks of 0.79 at 3.2 eV, 0.80 at 3.7 eV, 3.4 at 6.8 eV and 3.8 at 8.9 eV.", "Sunlight (AM1.5G) offers 1.8 mA/cm² above the band gap of 3.01 eV, of which a film 500 nm thick on a mirror, with no reflection at its front, absorbs 1.6. With only the radiative loss of a perfect absorber with that gap, a film's efficiency would be 4.0%.", "The remaining notes are on the crystal's structure and ground state.", "The magnetic order is undecided, since the lowest states are too close to rank with confidence."]}, "run_times": {"this_property": ["HSE06 single point with band energies, 2 runs (16 atoms, 18 k-points, bands at 5 k-points, spin-polarised): 6.5 to 6.8 min each on 32 vCPUs (Intel Xeon).", "PBEsol+U single point, 2 runs (16 atoms, 9 k-points, spin-polarised): 15 s to 4.1 min each on 4 vCPUs (Intel Xeon).", "PBEsol+U search for the lowest filling of the orbitals (16 atoms, 9 k-points, spin-polarised, light settings): 2.8 min on 4 vCPUs (Intel Xeon).", "r²SCAN+U single point with independent-particle optics, 2 runs (16 atoms, 96 k-points, spin-polarised): 3.1 min (1 k-point for the optics, 58 empty bands) and 20 min (126 empty bands, k·p interpolation between the k-points) on 16 vCPUs (Intel Xeon).", "Together these used 14 vCPU-hours."]}}